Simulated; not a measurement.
{"formula": "C12H20N10O6Zn", "space_group": "P-1", "property": "relaxed structure and formation energy", "method": {"name": "r²SCAN+rVV10", "program": "dft", "known_error": "On molecular and organic crystals with hydrogen in our tests, none with a Hubbard U, it put 14 formation energies 0.1 eV per atom below their measured enthalpies, and made volumes 5% too small, on average. Its competing phases and elements may have used any of our builds. Put on one zero, their energies agreed within 0.13 meV per atom in nine of ten, but about one magnetic run in fifty ended in another state."}, "notes": ["The hull is built from a list of measured and predicted phases of these elements, in the same method. Most of those were relaxed by a learned potential and then loosely by DFT, which in a few left the potential's cell as it was.", "The formation energy leaves out zero-point energy, which matters with so much hydrogen.", "The cohesive energy is relative to free atoms, and not to free molecules.", "An organic compound can lie far above the hull and still keep, since its bonds change only over high barriers.", "The groups are judged by their atoms' distances, and leave out bonds to metals.", "A label such as C1 counts that element's sites, in the structure's order.", "The formation energy is relative to hcp Zn, graphite, O₂ molecules, N₂ molecules and H₂ molecules.", "Our list of phases has no other structure of this formula, so none was compared.", "In a crystal of molecules, the gap in r²SCAN+rVV10 was typically 35 to 45% narrower than by G₀W₀ in our tests."], "structure": {"cell": {"a": 7.011, "b": 7.597, "c": 8.618, "alpha": 87.62, "beta": 88.69, "gamma": 81.66}, "sites": [["Zn", "1a", 0, 0, 0], ["C", "2i", 0.1348, 0.89, 0.6757], ["C", "2i", 0.1674, 0.6558, 0.8544], ["C", "2i", 0.1827, 0.7782, 0.5541], ["C", "2i", 0.2167, 0.5343, 0.7403], ["C", "2i", 0.2223, 0.5949, 0.5855], ["C", "2i", 0.2661, 0.4688, 0.4626], ["O", "2i", 0.164, 0.839, 0.1682], ["O", "2i", 0.2173, 0.1651, 0.975], ["O", "2i", 0.4856, 0.0986, 0.7495], ["N", "2i", 0.1244, 0.8312, 0.8239], ["N", "2i", 0.2366, 0.5046, 0.3106], ["N", "2i", 0.2932, 0.3516, 0.2424], ["N", "2i", 0.3392, 0.2973, 0.4879], ["N", "2i", 0.3547, 0.2285, 0.3485], ["H", "2i", 0.1021, 0.0327, 0.6552], ["H", "2i", 0.1584, 0.6115, 0.9751], ["H", "2i", 0.1658, 0.7151, 0.2083], ["H", "2i", 0.1895, 0.8336, 0.4368], ["H", "2i", 0.2428, 0.394, 0.7724], ["H", "2i", 0.255, 0.2362, 0.0585], ["H", "2i", 0.2957, 0.8634, 0.1869], ["H", "2i", 0.3272, 0.1325, 0.9034], ["H", "2i", 0.436, 0.1706, 0.6566], ["H", "2i", 0.4674, 0.0218, 0.2888]], "relaxed_in": "r²SCAN+rVV10", "before_relaxation": {"source": "a measured one from the Crystallography Open Database", "space_group": "P-1", "cell": {"a": 7.148, "b": 7.733, "c": 8.694, "alpha": 88.43, "beta": 89.53, "gamma": 80.24}, "sites": [["Zn", "1a", 0, 0, 0], ["C", "2i", 0.1313, 0.8875, 0.6766], ["C", "2i", 0.1639, 0.6559, 0.8498], ["C", "2i", 0.1815, 0.7768, 0.5557], ["C", "2i", 0.2143, 0.5366, 0.7355], ["C", "2i", 0.2213, 0.5957, 0.5838], ["C", "2i", 0.2663, 0.4705, 0.4594], ["O", "2i", 0.1687, 0.8393, 0.1637], ["O", "2i", 0.2145, 0.1581, 0.9746], ["O", "2i", 0.4812, 0.1005, 0.7476], ["N", "2i", 0.1196, 0.8301, 0.8228], ["N", "2i", 0.2371, 0.509, 0.3094], ["N", "2i", 0.2939, 0.3557, 0.2394], ["N", "2i", 0.3383, 0.3006, 0.4837], ["N", "2i", 0.3538, 0.2329, 0.3433], ["H", "2i", 0.1043, 0.0077, 0.6556], ["H", "2i", 0.1602, 0.6138, 0.9508], ["H", "2i", 0.172, 0.7371, 0.196], ["H", "2i", 0.1888, 0.8225, 0.4562], ["H", "2i", 0.2435, 0.4172, 0.76], ["H", "2i", 0.246, 0.217, 0.045], ["H", "2i", 0.2762, 0.864, 0.175], ["H", "2i", 0.302, 0.139, 0.911], ["H", "2i", 0.445, 0.157, 0.6674], ["H", "2i", 0.483, 0.0015, 0.279]]}}, "values": {"formation_energy_eV_per_atom": -0.343, "energy_above_hull_meV_per_atom": 194, "cohesive_energy_eV_per_atom": 4.55, "band_gap_eV": 3.68, "gap_is_direct": false, "least_direct_gap_eV": 3.71, "density_g_per_cm3": 1.7, "volume_Å3_per_atom": 9.26, "magnetic_order": "none", "covalent_groups_of_non_metals_per_formula_unit": {"C6H4N5": 2, "H2O": 6}, "dimensions_of_bonding": 0, "is_polar": false, "nearest_neighbours_Å": {"O–H": 0.98, "C–H": 1.08, "N–N": 1.31, "C–N": 1.34, "C–C": 1.38, "Zn–O": 2.11}, "neighbours": {"Zn": "4 O at 2.11 Å and 2 N at 2.12 Å [ZnO₄N₂ octahedron]", "C1 and C2": "1 H at 1.08 Å, 1 N at 1.34 Å and 1 C at 1.38 Å (N–C–C 123°)", "C3 and C4": "1 H at 1.08 Å and 2 C at 1.38 to 1.40 Å (C–C–C 119°)", "C5": "3 C (1 at 1.39, 1 at 1.40 and 1 at 1.46 Å)", "C6": "2 N at 1.34 Å and 1 C at 1.46 Å", "O1 and O2": "2 H at 0.98 to 0.99 Å (104 to 110° apart) and 1 Zn at 2.11 Å", "O3": "2 H at 0.99 Å (105° apart)", "N1": "2 C at 1.34 Å (118° apart) and 1 Zn at 2.12 Å", "N2 and N4": "1 N at 1.33 Å and 1 C at 1.34 Å (N–N–C 105°)", "N3 and N5": "2 N at 1.31 to 1.33 Å (109 to 110° apart)", "H1, H2, H4 and H5": "1 C at 1.08 Å", "H3, H6 and H9": "1 O at 0.98 to 0.99 Å, facing 1 N at 1.80 to 1.89 Å (O–H···N 162 to 178°)", "H7 and H8": "1 O at 0.99 Å, facing 1 O at 1.71 Å (O–H···O 168 to 171°)", "H10": "1 O at 0.99 Å, facing 1 N at 1.74 Å (O–H···N 172°)"}, "lowest_mixture_of_other_formulas": [{"formula": "NH4CH2O2N", "space_group": "Ibam", "share_of_atoms": 0.561, "formation_energy_eV_per_atom": -0.731, "structure_is_from": "the Materials Project"}, {"formula": "C3H6N6", "space_group": "P2_1/c", "share_of_atoms": 0.255, "formation_energy_eV_per_atom": -0.23}, {"formula": "C", "share_of_atoms": 0.143}, {"formula": "ZnO", "space_group": "P6_3mc", "share_of_atoms": 0.041, "formation_energy_eV_per_atom": -1.665, "structure_is_from": "the Materials Project"}], "energy_above_that_mixture_meV_per_atom": 194}, "measured": ["Measured at 150 K: a = 7.148 Å, b = 7.733 Å, c = 8.694 Å, α = 88.43°, β = 89.53° and γ = 80.24° (Yang et al., CrystEngComm, 2009; COD 7200171). The relaxed volume is 4.2% smaller. In the measured cell, the relaxed fractional coordinates put every atom but H within 0.07 Å of its measured place, and every H within 0.22 Å. A measured place of H is often rough, above all where it was found with X-rays, which hardly see H and put it too near the atom that it is bonded to."], "notes_on_the_results": {"notes": ["DFT reaches this structure both by itself and after a learned potential has taken the relaxation's first steps. No distortion of lower symmetry was looked for, except any that an order of spins or orbitals brings, so the crystal may be unstable against one.", "The strongest bonds, judged by their lengths, form separate ZnC₁₂O₄N₁₀H₁₆ and H₂O groups, and the shortest contact between those is O–H at 1.71 Å. Between atoms other than H it is O–O at 2.68 Å.", "No moments survive from a start with parallel spins.", "The band gap is indirect, from the zone-boundary point k = (0.5, 0, 0) to the zone-boundary point k = (0.5, 0.5, 0). The least direct gap lies at the zone-boundary point k = (0.5, 0, 0). Here k is in the reciprocal axes of the conventional cell."]}, "run_times": {"relaxation_and_ground_state": ["The learned potential PET-MAD, first guess at the structure, which DFT may not use (49 atoms): 25 s on 4 vCPUs (Intel Xeon).", "r²SCAN+rVV10 single point, 2 runs (49 atoms, 24 k-points, spin-polarised): 14 to 16 s each on 16 vCPUs (Intel Xeon).", "r²SCAN+rVV10 relaxation, 5 runs (49 atoms): from 8 s (24 k-points, 2 steps) to 38 s (90 k-points, 2 steps) on 16 vCPUs (Intel Xeon), summing to 1.8 min.", "r²SCAN+rVV10 single point with band energies, 2 runs (49 atoms, 24 k-points): 24 s (bands at 62 k-points) and 31 s (bands at 94 k-points) on 16 vCPUs (Intel Xeon).", "Together these used 53 vCPU-minutes."]}}